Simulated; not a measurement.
{"formula": "Zn3(BO3)(PO4)", "space_group": "Cm", "property": "shifts of the vibrations at Γ with pressure", "method": {"name": "harmonic modes at Γ, from force constants by perturbation theory in r²SCAN, in cells with 2% less and more volume, with the shape and atoms relaxed", "program": "The DFT code, with our own scripts for the modes and their slopes", "known_error": "In our tests on 14 insulators without moments, half of 62 measured slopes, all under 10 cm⁻¹ per GPa, were met within 0.4, and nine in ten within 1.1."}, "notes": ["A Grüneisen parameter is −d ln ν/d ln V, and a slope is that times the frequency over the bulk modulus, both at zero pressure and 0 K.", "In our tests, two codes' Grüneisen parameters differed by up to 0.15 for lines above 170 cm⁻¹, and mostly by up to 0.4 for those from 90 to 150, and none under 90 was compared. For a line near 90 cm⁻¹ that pressure softens fast, they were −5.9 and −4.4.", "Polar modes are taken at their transverse frequencies.", "The cell's angles change too, so the axes' changes needn't add up to the volume's.", "The remaining notes are on the crystal's structure and ground state.", "The gap in r²SCAN is typically 20 to 30% too narrow, by our tests."], "structure": {"cell": {"a": 9.727, "b": 12.738, "c": 4.891, "beta": 119.86}, "sites": [["Zn", "4b", 0, 0.1089, 0], ["Zn", "4b", 0.02, 0.363, 0.9976], ["Zn", "4b", 0.1911, 0.2493, 0.6926], ["B", "4b", 0.3603, 0.287, 0.3623], ["P", "2a", 0.1953, 0, 0.6937], ["P", "2a", 0.6498, 0, 0.6013], ["O", "2a", 0.0482, 0, 0.3604], ["O", "2a", 0.1471, 0, 0.95], ["O", "2a", 0.5678, 0, 0.2373], ["O", "2a", 0.8303, 0, 0.7387], ["O", "4b", 0.0996, 0.4003, 0.7034], ["O", "4b", 0.2087, 0.2825, 0.3156], ["O", "4b", 0.2918, 0.1005, 0.7286], ["O", "4b", 0.3864, 0.2798, 0.1091], ["O", "4b", 0.4886, 0.294, 0.6638]], "relaxed_in": "r²SCAN", "starting_structure": "a measured one from the Crystallography Open Database"}, "values": {"highest_mode_slope_cm-1_per_GPa": 9.4, "highest_mode_gruneisen_parameter": 0.74, "least_gruneisen_parameter_of_modes_from_50_cm-1": -1.7, "modes": [{"frequency_cm-1": 65, "symmetry": "A′", "allowed_in": "Raman and infrared", "gruneisen_parameter": -1.7, "slope_cm-1_per_GPa": -1.1, "kinetic_energy_and_motion": "O 53%, Zn 38%"}, {"frequency_cm-1": 71, "symmetry": "A″", "allowed_in": "Raman and infrared", "gruneisen_parameter": 1.7, "slope_cm-1_per_GPa": 1.2, "kinetic_energy_and_motion": "Zn 74%, O 24%"}, {"frequency_cm-1": 88, "symmetry": "A″", "allowed_in": "Raman and infrared", "gruneisen_parameter": -1.5, "slope_cm-1_per_GPa": -1.3, "kinetic_energy_and_motion": "Zn 78%, O 20%"}, {"frequency_cm-1": 117, "symmetry": "A′", "allowed_in": "Raman and infrared", "gruneisen_parameter": 0.1, "slope_cm-1_per_GPa": 0.1, "kinetic_energy_and_motion": "Zn 48%, O 45%"}, {"frequency_cm-1": 120, "symmetry": "A″", "allowed_in": "Raman and infrared", "gruneisen_parameter": 0.5, "slope_cm-1_per_GPa": 0.6, "kinetic_energy_and_motion": "Zn 89%"}, {"frequency_cm-1": 121, "symmetry": "A′", "allowed_in": "Raman and infrared", "gruneisen_parameter": 1.4, "slope_cm-1_per_GPa": 1.6, "kinetic_energy_and_motion": "Zn 90%"}, {"frequency_cm-1": 123, "symmetry": "A″", "allowed_in": "Raman and infrared", "gruneisen_parameter": 1.6, "slope_cm-1_per_GPa": 1.9, "kinetic_energy_and_motion": "Zn 80%, O 17%"}, {"frequency_cm-1": 131, "symmetry": "A′", "allowed_in": "Raman and infrared", "gruneisen_parameter": -0.5, "slope_cm-1_per_GPa": -0.6, "kinetic_energy_and_motion": "O 52%, Zn 35%"}, {"frequency_cm-1": 143, "symmetry": "A″", "allowed_in": "Raman and infrared", "gruneisen_parameter": 0.8, "slope_cm-1_per_GPa": 1.1, "kinetic_energy_and_motion": "Zn 82%, O 16%"}, {"frequency_cm-1": 146, "symmetry": "A′", "allowed_in": "Raman and infrared", "gruneisen_parameter": 1.8, "slope_cm-1_per_GPa": 2.5, "kinetic_energy_and_motion": "O 44%, Zn 41%"}, {"frequency_cm-1": 156, "symmetry": "A′", "allowed_in": "Raman and infrared", "gruneisen_parameter": 1.4, "slope_cm-1_per_GPa": 2.2, "kinetic_energy_and_motion": "Zn 70%, O 25%"}, {"frequency_cm-1": 156, "symmetry": "A″", "allowed_in": "Raman and infrared", "gruneisen_parameter": 0.6, "slope_cm-1_per_GPa": 0.9, "kinetic_energy_and_motion": "Zn 57%, O 41%"}, {"frequency_cm-1": 162, "symmetry": "A″", "allowed_in": "Raman and infrared", "gruneisen_parameter": 1.3, "slope_cm-1_per_GPa": 2.0, "kinetic_energy_and_motion": "O 55%, Zn 42%"}, {"frequency_cm-1": 172, "symmetry": "A″", "allowed_in": "Raman and infrared", "gruneisen_parameter": 0.61, "slope_cm-1_per_GPa": 1.0, "kinetic_energy_and_motion": "Zn 83%"}, {"frequency_cm-1": 174, "symmetry": "A′", "allowed_in": "Raman and infrared", "gruneisen_parameter": 0.67, "slope_cm-1_per_GPa": 1.1, "kinetic_energy_and_motion": "O 55%, Zn 39%"}, {"frequency_cm-1": 178, "symmetry": "A″", "allowed_in": "Raman and infrared", "gruneisen_parameter": 0.69, "slope_cm-1_per_GPa": 1.2, "kinetic_energy_and_motion": "O 50%, Zn 47%"}, {"frequency_cm-1": 181, "symmetry": "A′", "allowed_in": "Raman and infrared", "gruneisen_parameter": 0.71, "slope_cm-1_per_GPa": 1.2, "kinetic_energy_and_motion": "O 47%, Zn 43%"}, {"frequency_cm-1": 200, "symmetry": "A′", "allowed_in": "Raman and infrared", "gruneisen_parameter": 1.13, "slope_cm-1_per_GPa": 2.2, "kinetic_energy_and_motion": "Zn 71%, O 24%"}, {"frequency_cm-1": 211, "symmetry": "A″", "allowed_in": "Raman and infrared", "gruneisen_parameter": 0.52, "slope_cm-1_per_GPa": 1.1, "kinetic_energy_and_motion": "O 64%, Zn 22%"}, {"frequency_cm-1": 220, "symmetry": "A′", "allowed_in": "Raman and infrared", "gruneisen_parameter": 0.69, "slope_cm-1_per_GPa": 1.5, "kinetic_energy_and_motion": "O 64%, Zn 28%"}, {"frequency_cm-1": 238, "symmetry": "A″", "allowed_in": "Raman and infrared", "gruneisen_parameter": 0.97, "slope_cm-1_per_GPa": 2.2, "kinetic_energy_and_motion": "O 50%, Zn 44%"}, {"frequency_cm-1": 241, "symmetry": "A′", "allowed_in": "Raman and infrared", "gruneisen_parameter": 0.75, "slope_cm-1_per_GPa": 1.8, "kinetic_energy_and_motion": "O 51%, Zn 41%"}, {"frequency_cm-1": 241, "symmetry": "A″", "allowed_in": "Raman and infrared", "gruneisen_parameter": 1.73, "slope_cm-1_per_GPa": 4.0, "kinetic_energy_and_motion": "O 69%, Zn 20%"}, {"frequency_cm-1": 250, "symmetry": "A′", "allowed_in": "Raman and infrared", "gruneisen_parameter": 0.99, "slope_cm-1_per_GPa": 2.4, "kinetic_energy_and_motion": "O 48%, Zn 47%"}, {"frequency_cm-1": 261, "symmetry": "A′", "allowed_in": "Raman and infrared", "gruneisen_parameter": 0.76, "slope_cm-1_per_GPa": 1.9, "kinetic_energy_and_motion": "O 60%, Zn 27%"}, {"frequency_cm-1": 263, "symmetry": "A′", "allowed_in": "Raman and infrared", "gruneisen_parameter": 0.86, "slope_cm-1_per_GPa": 2.2, "kinetic_energy_and_motion": "Zn 50%, O 46%"}, {"frequency_cm-1": 265, "symmetry": "A″", "allowed_in": "Raman and infrared", "gruneisen_parameter": 0.6, "slope_cm-1_per_GPa": 1.6, "kinetic_energy_and_motion": "O 75%, Zn 23%"}, {"frequency_cm-1": 272, "symmetry": "A″", "allowed_in": "Raman and infrared", "gruneisen_parameter": 1.49, "slope_cm-1_per_GPa": 4.0, "kinetic_energy_and_motion": "O 54%, Zn 33%; stretches Zn–O"}, {"frequency_cm-1": 289, "symmetry": "A′", "allowed_in": "Raman and infrared", "gruneisen_parameter": 1.51, "slope_cm-1_per_GPa": 4.2, "kinetic_energy_and_motion": "Zn 50%, O 43%"}, {"frequency_cm-1": 298, "symmetry": "A′", "allowed_in": "Raman and infrared", "gruneisen_parameter": 0.85, "slope_cm-1_per_GPa": 2.5, "kinetic_energy_and_motion": "O 60%, Zn 19%, P 17%"}, {"frequency_cm-1": 314, "symmetry": "A″", "allowed_in": "Raman and infrared", "gruneisen_parameter": 1.45, "slope_cm-1_per_GPa": 4.4, "kinetic_energy_and_motion": "O 74%; stretches Zn–O"}, {"frequency_cm-1": 318, "symmetry": "A″", "allowed_in": "Raman and infrared", "gruneisen_parameter": 1.37, "slope_cm-1_per_GPa": 4.2, "kinetic_energy_and_motion": "O 87%; stretches Zn–O"}, {"frequency_cm-1": 365, "symmetry": "A′", "allowed_in": "Raman and infrared", "gruneisen_parameter": 1.25, "slope_cm-1_per_GPa": 4.4, "kinetic_energy_and_motion": "O 74%, Zn 18%; stretches Zn–O"}, {"frequency_cm-1": 365, "symmetry": "A″", "allowed_in": "Raman and infrared", "gruneisen_parameter": 0.78, "slope_cm-1_per_GPa": 2.8, "kinetic_energy_and_motion": "O 85%; stretches Zn–O"}, {"frequency_cm-1": 376, "symmetry": "A″", "allowed_in": "Raman and infrared", "gruneisen_parameter": 0.98, "slope_cm-1_per_GPa": 3.6, "kinetic_energy_and_motion": "O 77%; stretches Zn–O"}, {"frequency_cm-1": 380, "symmetry": "A′", "allowed_in": "Raman and infrared", "gruneisen_parameter": 1.17, "slope_cm-1_per_GPa": 4.3, "kinetic_energy_and_motion": "O 76%; stretches Zn–O"}, {"frequency_cm-1": 385, "symmetry": "A″", "allowed_in": "Raman and infrared", "gruneisen_parameter": 1.12, "slope_cm-1_per_GPa": 4.2, "kinetic_energy_and_motion": "O 83%; stretches Zn–O"}, {"frequency_cm-1": 414, "symmetry": "A′", "allowed_in": "Raman and infrared", "gruneisen_parameter": 0.94, "slope_cm-1_per_GPa": 3.8, "kinetic_energy_and_motion": "O 90%; turns BO₃ groups"}, {"frequency_cm-1": 439, "symmetry": "A″", "allowed_in": "Raman and infrared", "gruneisen_parameter": 0.67, "slope_cm-1_per_GPa": 2.9, "kinetic_energy_and_motion": "O 92%; bends PO₄ groups"}, {"frequency_cm-1": 448, "symmetry": "A″", "allowed_in": "Raman and infrared", "gruneisen_parameter": 1.17, "slope_cm-1_per_GPa": 5.1, "kinetic_energy_and_motion": "O 82%; stretches Zn–O"}, {"frequency_cm-1": 451, "symmetry": "A′", "allowed_in": "Raman and infrared", "gruneisen_parameter": 0.58, "slope_cm-1_per_GPa": 2.5, "kinetic_energy_and_motion": "O 92%; bends PO₄ groups"}, {"frequency_cm-1": 476, "symmetry": "A′", "allowed_in": "Raman and infrared", "gruneisen_parameter": 0.62, "slope_cm-1_per_GPa": 2.8, "kinetic_energy_and_motion": "O 90%; bends PO₄ groups"}, {"frequency_cm-1": 488, "symmetry": "A″", "allowed_in": "Raman and infrared", "gruneisen_parameter": 0.35, "slope_cm-1_per_GPa": 1.6, "kinetic_energy_and_motion": "O 95%; bends PO₄ groups"}, {"frequency_cm-1": 538, "symmetry": "A′", "allowed_in": "Raman and infrared", "gruneisen_parameter": -0.02, "slope_cm-1_per_GPa": -0.1, "kinetic_energy_and_motion": "O 66%, P 32%; bends PO₄ groups"}, {"frequency_cm-1": 550, "symmetry": "A′", "allowed_in": "Raman and infrared", "gruneisen_parameter": 0.43, "slope_cm-1_per_GPa": 2.3, "kinetic_energy_and_motion": "O 68%, P 30%; bends PO₄ groups"}, {"frequency_cm-1": 573, "symmetry": "A′", "allowed_in": "Raman and infrared", "gruneisen_parameter": 0.52, "slope_cm-1_per_GPa": 2.9, "kinetic_energy_and_motion": "O 76%, P 23%; bends PO₄ groups"}, {"frequency_cm-1": 594, "symmetry": "A′", "allowed_in": "Raman and infrared", "gruneisen_parameter": 0.45, "slope_cm-1_per_GPa": 2.6, "kinetic_energy_and_motion": "O 80%, P 20%; bends PO₄ groups"}, {"frequency_cm-1": 608, "symmetry": "A″", "allowed_in": "Raman and infrared", "gruneisen_parameter": 0.13, "slope_cm-1_per_GPa": 0.8, "kinetic_energy_and_motion": "O 72%, P 23%; bends PO₄ groups"}, {"frequency_cm-1": 629, "symmetry": "A″", "allowed_in": "Raman and infrared", "gruneisen_parameter": 0.46, "slope_cm-1_per_GPa": 2.8, "kinetic_energy_and_motion": "O 93%; bends BO₃ groups"}, {"frequency_cm-1": 638, "symmetry": "A″", "allowed_in": "Raman and infrared", "gruneisen_parameter": 0.16, "slope_cm-1_per_GPa": 1.0, "kinetic_energy_and_motion": "O 76%, P 20%; bends PO₄ groups"}, {"frequency_cm-1": 644, "symmetry": "A′", "allowed_in": "Raman and infrared", "gruneisen_parameter": 0.52, "slope_cm-1_per_GPa": 3.2, "kinetic_energy_and_motion": "O 91%; bends BO₃ groups"}, {"frequency_cm-1": 668, "symmetry": "A′", "allowed_in": "Raman and infrared", "gruneisen_parameter": 0.52, "slope_cm-1_per_GPa": 3.4, "kinetic_energy_and_motion": "O 92%; bends BO₃ groups"}, {"frequency_cm-1": 672, "symmetry": "A″", "allowed_in": "Raman and infrared", "gruneisen_parameter": 0.53, "slope_cm-1_per_GPa": 3.5, "kinetic_energy_and_motion": "O 93%; bends BO₃ groups"}, {"frequency_cm-1": 722, "symmetry": "A″", "allowed_in": "Raman and infrared", "gruneisen_parameter": -0.04, "slope_cm-1_per_GPa": -0.3, "kinetic_energy_and_motion": "B 70%, O 30%; bends BO₃ groups"}, {"frequency_cm-1": 723, "symmetry": "A′", "allowed_in": "Raman and infrared", "gruneisen_parameter": -0.05, "slope_cm-1_per_GPa": -0.3, "kinetic_energy_and_motion": "B 71%, O 28%; bends BO₃ groups"}, {"frequency_cm-1": 935, "symmetry": "A″", "allowed_in": "Raman and infrared", "gruneisen_parameter": 0.52, "slope_cm-1_per_GPa": 4.8, "kinetic_energy_and_motion": "O 99%; stretches B–O symmetrically"}, {"frequency_cm-1": 935, "symmetry": "A′", "allowed_in": "Raman and infrared", "gruneisen_parameter": 0.57, "slope_cm-1_per_GPa": 5.2, "kinetic_energy_and_motion": "O 100%; stretches B–O symmetrically"}, {"frequency_cm-1": 961, "symmetry": "A′", "allowed_in": "Raman and infrared", "gruneisen_parameter": 0.34, "slope_cm-1_per_GPa": 3.1, "kinetic_energy_and_motion": "O 99%; stretches P–O symmetrically"}, {"frequency_cm-1": 986, "symmetry": "A′", "allowed_in": "Raman and infrared", "gruneisen_parameter": 0.31, "slope_cm-1_per_GPa": 3.0, "kinetic_energy_and_motion": "O 80%, P 20%; stretches P–O"}, {"frequency_cm-1": 990, "symmetry": "A′", "allowed_in": "Raman and infrared", "gruneisen_parameter": 0.24, "slope_cm-1_per_GPa": 2.3, "kinetic_energy_and_motion": "O 69%, P 31%; stretches P–O antisymmetrically"}, {"frequency_cm-1": 1001, "symmetry": "A′", "allowed_in": "Raman and infrared", "gruneisen_parameter": 0.4, "slope_cm-1_per_GPa": 3.9, "kinetic_energy_and_motion": "O 62%, P 38%; stretches P–O antisymmetrically"}, {"frequency_cm-1": 1021, "symmetry": "A″", "allowed_in": "Raman and infrared", "gruneisen_parameter": 0.76, "slope_cm-1_per_GPa": 7.5, "kinetic_energy_and_motion": "O 58%, P 40%; stretches P–O antisymmetrically"}, {"frequency_cm-1": 1028, "symmetry": "A′", "allowed_in": "Raman and infrared", "gruneisen_parameter": 0.44, "slope_cm-1_per_GPa": 4.4, "kinetic_energy_and_motion": "O 66%, P 34%; stretches P–O antisymmetrically"}, {"frequency_cm-1": 1082, "symmetry": "A″", "allowed_in": "Raman and infrared", "gruneisen_parameter": 0.41, "slope_cm-1_per_GPa": 4.3, "kinetic_energy_and_motion": "O 59%, P 39%; stretches P–O antisymmetrically"}, {"frequency_cm-1": 1088, "symmetry": "A′", "allowed_in": "Raman and infrared", "gruneisen_parameter": 0.3, "slope_cm-1_per_GPa": 3.1, "kinetic_energy_and_motion": "O 61%, P 38%; stretches P–O antisymmetrically"}, {"frequency_cm-1": 1216, "symmetry": "A′", "allowed_in": "Raman and infrared", "gruneisen_parameter": 0.47, "slope_cm-1_per_GPa": 5.5, "kinetic_energy_and_motion": "B 76%, O 24%; stretches B–O antisymmetrically"}, {"frequency_cm-1": 1234, "symmetry": "A″", "allowed_in": "Raman and infrared", "gruneisen_parameter": 0.45, "slope_cm-1_per_GPa": 5.3, "kinetic_energy_and_motion": "B 74%, O 25%; stretches B–O antisymmetrically"}, {"frequency_cm-1": 1246, "symmetry": "A′", "allowed_in": "Raman and infrared", "gruneisen_parameter": 0.74, "slope_cm-1_per_GPa": 9.0, "kinetic_energy_and_motion": "B 74%, O 25%; stretches B–O antisymmetrically"}, {"frequency_cm-1": 1306, "symmetry": "A″", "allowed_in": "Raman and infrared", "gruneisen_parameter": 0.74, "slope_cm-1_per_GPa": 9.4, "kinetic_energy_and_motion": "B 71%, O 28%; stretches B–O antisymmetrically"}], "bulk_modulus_GPa": 103, "percent_change_of_axes_for_1_percent_of_volume": {"a": 0.25, "b": 0.4, "c": 0.33}}, "ground_state": {"method": "r²SCAN", "program": "dft", "energy_above_hull_meV_per_atom": 5, "magnetic_order": "none"}, "notes_on_the_results": {"notes": ["A separate calculation of its harmonic spectrum, by frozen waves, found no imaginary mode at its own wavevectors."]}, "run_times": {"this_property": ["r²SCAN relaxation in a fixed cell, 9 runs (24 atoms, 168 k-points): from 34 s (4 steps) to 61 s (6 steps) on 16 vCPUs (AMD EPYC), summing to 6.6 min.", "r²SCAN DFPT Γ-point phonons with their ground state, 3 runs (24 atoms, 45 k-points): 62 to 78 s each on 16 vCPUs (AMD EPYC), summing to 3.5 min.", "Together these used 2.7 vCPU-hours."]}}